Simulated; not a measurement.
{"formula": "Sn3TeS8", "space_group": "R-3m", "property": "relaxed structure and formation energy", "method": {"name": "r²SCAN+rVV10", "program": "dft", "known_error": "On layered crystals in our tests, it missed measured formation enthalpies by 0.08 eV per atom and volumes by 1.9% on average. Its competing phases and elements may have used any of our builds. Put on one zero, their energies agreed within 0.13 meV per atom in nine of ten, but about one magnetic run in fifty ended in another state."}, "notes": ["The values with spin–orbit coupling rest on a further run, with no atom moved. All the others leave it out.", "The hull is built from a list of measured and predicted phases of these elements, in the same method. Most of those were relaxed by a learned potential and then loosely by DFT, which in a few left the potential's cell as it was.", "A label such as S1 counts that element's sites, in the structure's order.", "The formation energy is relative to grey Sn, trigonal Te and orthorhombic S₈.", "Without spin–orbit coupling, a narrow gap in r²SCAN+rVV10 of a compound of Sb, Te, Hg or Tl can be too wide as well as too narrow."], "caution": "Some of these results are doubtful; see the notes after them.", "structure": {"cell": {"a": 7.395, "c": 18.018}, "sites": [["Sn", "9d", 0.5, 0, 0.5], ["Te", "3b", 0, 0, 0.5], ["S", "6c", 0, 0, 0.2472], ["S", "18h", 0.1612, 0.8388, 0.0838]], "relaxed_in": "r²SCAN+rVV10", "before_relaxation": {"source": "a calculated one from the Alexandria database", "space_group": "C2/m", "cell": {"a": 12.927, "b": 7.467, "c": 8.049, "beta": 123.03}, "sites": [["Sn", "2a", 0, 0, 0], ["Sn", "4e", 0.25, 0.25, 0], ["Te", "2b", 0, 0.5, 0], ["S", "4i", 0.2404, 0, 0.2174], ["S", "4i", 0.2524, 0, 0.7772], ["S", "8j", 0.0103, 0.2423, 0.7772]]}}, "values": {"formation_energy_eV_per_atom": -0.357, "energy_above_hull_meV_per_atom": 34, "cohesive_energy_eV_per_atom": 3.48, "band_gap_eV": 0.53, "gap_is_direct": false, "least_direct_gap_eV": 1.47, "density_g_per_cm3": 4.32, "volume_Å3_per_atom": 23.7, "magnetic_order": "none", "formation_energy_with_spin_orbit_eV_per_atom": -0.349, "band_gap_with_spin_orbit_eV": 0.53, "least_direct_gap_with_spin_orbit_eV": 1.45, "dimensions_of_bonding": 2, "is_polar": false, "nearest_neighbours_Å": {"Sn–S": 2.58, "Te–S": 2.66}, "neighbours": {"Sn": "6 S at 2.58 Å [SnS₆ octahedron]", "Te": "6 S at 2.66 Å [TeS₆ octahedron]", "S1": "3 Sn at 2.58 Å", "S2": "2 Sn at 2.58 Å and 1 Te at 2.66 Å"}, "shortest_distances_of_other_pairs_Å": {"Sn–Sn": 3.7}, "lowest_mixture_of_other_formulas": [{"formula": "SnS2", "space_group": "P-3m1", "share_of_atoms": 0.75, "formation_energy_eV_per_atom": -0.521, "structure_is_from": "the Materials Project"}, {"formula": "S", "share_of_atoms": 0.167}, {"formula": "Te", "share_of_atoms": 0.083}], "energy_above_that_mixture_meV_per_atom": 34}, "notes_on_the_results": {"notes": ["DFT reaches this structure both by itself and after a learned potential has taken the relaxation's first steps. No distortion of lower symmetry was looked for, except any that an order of spins or orbitals brings, so the crystal may be unstable against one.", "With a gap as narrow as this crystal's, r²SCAN+rVV10 can put the wrong valley lowest, as it does in Ge.", "The crystal's relaxation began in space group C2/m with 12 atoms in the primitive cell, and ended within 0.03 Å of the higher symmetry of space group R-3m.", "Through its 6 S, Sn shares edges with 4 Sn and 2 Te. Through its 6 S, Te shares edges with 6 Sn.", "The strongest bonds, judged by their lengths, form layers, and the shortest contact between those is S–S at 3.66 Å.", "No other structure of this formula was found to lie lower.", "No moments survive from a start with parallel spins.", "The band gap is indirect, from a point near k = (0.29, 0.42, 0.5) to Γ. The least direct gap lies at a point near k = (0.01, 0.53, 0.22). Here k is in the reciprocal axes of the conventional cell."]}, "run_times": {"relaxation_and_ground_state": ["The learned potential PET-MAD, first guess at the structure, which DFT may not use (12 atoms): 11 s on 4 vCPUs (AMD EPYC).", "r²SCAN+rVV10 single point, 3 runs (12 atoms): from 11 s (48 k-points) to 13 s (3×3×3 k-mesh, spin-polarised) on 4 vCPUs (AMD EPYC), summing to 36 s.", "r²SCAN+rVV10 relaxation, 4 runs (12 atoms): from 8 s (3×3×3 k-mesh, 3 steps) to 13 s (4×4×4 k-mesh, 7 steps) on 16 vCPUs (AMD EPYC), summing to 39 s.", "r²SCAN+rVV10 single point with band energies, 2 runs (12 atoms, 72 k-points): 8 s (bands at 50 k-points) and 13 s (bands at 134 k-points) on 16 vCPUs (AMD EPYC).", "r²SCAN+rVV10+SOC single point with band energies (12 atoms, 48 k-points, bands at 14 k-points): 10 s on 16 vCPUs (AMD EPYC).", "Together these used 22 vCPU-minutes."]}}